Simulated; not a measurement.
{"formula": "Ti3SiC", "space_group": "Pnma", "property": "electric field gradients and quadrupole couplings", "method": {"name": "r²SCAN", "program": "dft", "known_error": "In our tests on 74 crystals, 83 quadrupole couplings of various elements lay typically 10% from the measured ones, and within 25% four times in five, though small ones can be far off."}, "notes": ["The gradients are for atoms at rest. Vzz is the tensor's principal value of largest size. A coupling is the size of eQVzz/h, for the isotope's tabulated quadrupole moment Q (Stone, IAEA, INDC(NDS)-0833, 2021). A site's number counts its element's sites in the structure's order."], "caution": "Some of these results are doubtful; see the notes after them.", "structure": {"cell": {"a": 7.21, "b": 3.155, "c": 11.811}, "sites": [["Ti", "4c", 0.0236, 0.25, 0.1039], ["Ti", "4c", 0.1671, 0.25, 0.5016], ["Ti", "4c", 0.2955, 0.25, 0.7913], ["Si", "4c", 0.4186, 0.25, 0.1725], ["C", "4c", 0.1575, 0.25, 0.9457]], "relaxed_in": "r²SCAN", "starting_structure": "a guess, made by putting other elements into another crystal's structure, and relaxing or resizing it with learned potentials"}, "values": {"sites": {"Ti1": {"Vzz_1e21_V_per_m2": 1.38, "asymmetry": 0.24, "Vzz_axis": "at 86° to its shortest bond (to C)", "isotope": "49Ti", "quadrupole_coupling_size_MHz": 8.26, "highest_NQR_line_MHz": 1.76}, "Ti2": {"Vzz_1e21_V_per_m2": 4.38, "asymmetry": 0.15, "Vzz_axis": "at 82° to its shortest bond (to C)", "isotope": "49Ti", "quadrupole_coupling_size_MHz": 26.2, "highest_NQR_line_MHz": 5.6}, "Ti3": {"Vzz_1e21_V_per_m2": 4.25, "asymmetry": 0.67, "Vzz_axis": "at 85° to its shortest bond (to C)", "isotope": "49Ti", "quadrupole_coupling_size_MHz": 25.4, "highest_NQR_line_MHz": 5.18}, "Si": {"Vzz_1e21_V_per_m2": 3.14, "asymmetry": 0.61}, "C": {"Vzz_1e21_V_per_m2": -0.48, "asymmetry": 0.8}}}, "ground_state": {"method": "r²SCAN", "program": "dft", "energy_above_hull_meV_per_atom": 0, "magnetic_order": "none"}, "notes_on_the_results": {"notes": ["At Si and C, a coarser mesh of k-points may change the gradient by up to a quarter, or by 0.04 × 10²¹ V/m² where it is small."]}, "run_times": {"this_property": ["r²SCAN single point with electric field gradients, 2 runs (20 atoms): 12 s (330 k-points) and 17 s (728 k-points) on 16 vCPUs (AMD EPYC)."]}}